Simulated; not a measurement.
{"formula": "Sr2Mg2Ni15", "space_group": "R-3m", "property": "plasma frequency and Fermi velocity", "method": {"name": "r²SCAN", "program": "The DFT code and BoltzTraP2 26.3.1", "known_error": "In our tests on 28 metals, its plasma frequencies missed the measured ones by 13% in the median and were mostly too high, most of all in the magnets Fe and FeSn, at 1.7 and 2.6 times the measured."}, "notes": ["BoltzTraP2 interpolated the bands from 1794 irreducible k-points. The sums over the Fermi surface are at 300 K, without spin–orbit coupling. The plasma frequency is Drude's, unscreened. All electrons are taken to have one mean free path λ, which isn't calculated. Correlations that make electrons heavier are left out.", "These are the figures of the magnetic order that is given, and can change much with that order.", "The remaining notes are on the crystal's structure and ground state.", "r²SCAN can give a metal moments that are too large, or that the real one lacks, and can choose the wrong order."], "structure": {"cell": {"a": 8.486, "c": 12.206}, "sites": [["Sr", "6c", 0, 0, 0.3522], ["Mg", "6c", 0, 0, 0.1046], ["Ni", "9d", 0.5, 0, 0.5], ["Ni", "18f", 0.2911, 0, 0], ["Ni", "18h", 0.1644, 0.8356, 0.1766]], "relaxed_in": "r²SCAN", "starting_structure": "a calculated one from the Alexandria database"}, "values": {"plasma_frequency_eV": 3.03, "rms_fermi_velocity_1e5_m_per_s": 2.15, "resistivity_times_mean_free_path_1e-16_ohm_m2": 16.5, "lowest_plasma_frequency_eV": 3.01, "highest_plasma_frequency_eV": 3.07, "resistivity_times_mean_free_path_along_best_axis_1e-16_ohm_m2": 15.4, "resistivity_times_mean_free_path_along_worst_axis_1e-16_ohm_m2": 17.1, "spin_polarisation_of_current_percent": 56}, "ground_state": {"method": "r²SCAN", "program": "dft", "energy_above_hull_meV_per_atom": 56, "magnetic_order": "ferromagnetic"}, "notes_on_the_results": {"notes": ["The plasma frequency is 3.01 eV in the ab plane and 3.07 along c, with a root mean square of 3.03.", "The resistivity times λ is 17.1 × 10⁻¹⁶ Ω m² in the ab plane and 15.4 along c, with a harmonic mean of 16.5.", "The mean plasma frequency is 2.67 eV for the majority spin and 1.43 eV for the minority spin, which add in squares. In these sums the two spins have 0.16 and 0.85 states per eV and atom, with root-mean-square velocities of 4.78 and 1.11 × 10⁵ m/s. With one relaxation time, the current's spin polarisation is 56%, in favour of the majority spin."]}, "run_times": {"this_property": ["r²SCAN single point with band energies, 22 runs (19 atoms, 400 k-points, spin-polarised): from 45 s (bands at 160 k-points) to 3.8 min (bands at 256 k-points) on 16 vCPUs, summing to 40 min.", "BoltzTraP2, band interpolation and Boltzmann transport, 5 runs (19 atoms): from 9 s (24 bands, 50 irreducible k-points) to 42 s (26 bands, 1,794 irreducible k-points) on 4 vCPUs (AMD EPYC), summing to 91 s.", "Together these used 11 vCPU-hours."]}}